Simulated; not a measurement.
{"formula": "La3CoGaS7", "space_group": "P6_3", "property": "Bader charges", "method": {"name": "r²SCAN, with Bader's analysis of the density", "program": "our DFT code", "known_error": "In our tests on over 100 crystals, our DFT code's and VASP's mean charges of an element differed by 0.01 e in the median, and by about 0.3 e at most, in perchlorates, where our DFT code's match a calculation with all the electrons."}, "notes": ["Sites are numbered by element in the order of the structure's list, and are given only where an element's atoms differ by 0.05 e or more.", "A Bader charge is not an oxidation state: in a salt it's usually smaller, and in an alloy it also counts how the atoms share the space.", "Our own script averages the atoms' charges, and gives any maximum of the density on a bond between two like atoms of a non-metal or metalloid to those atoms.", "The remaining notes are on the crystal's structure and ground state.", "r²SCAN can choose the wrong magnetic order, or give one to a crystal that really has none."], "caution": "The crystal's structure or ground state is in some doubt; see the notes after the results.", "values": {"mean_charges_e": {"La": 1.96, "Co": 0.96, "Ga": 1.31, "S": -1.16}, "charges_of_unlike_sites_e": {"S1": -1.15, "S2": -1.19, "S3": -1.14}, "mean_basin_volumes_Å3": {"La": 20.7, "Co": 10.9, "Ga": 11.8, "S": 27.0}}, "structure": {"cell": {"a": 10.148, "c": 6.141}, "sites": [["La", "6c", 0.1465, 0.3743, 0], ["Co", "2a", 0, 0, 0.3003], ["Ga", "2b", "1/3", "2/3", 0.4214], ["S", "2b", "1/3", "2/3", 0.7859], ["S", "6c", 0.0906, 0.2264, 0.5636], ["S", "6c", 0.0969, 0.5761, 0.2762]], "relaxed_in": "r²SCAN", "starting_structure": "a measured one from the Crystallography Open Database"}, "ground_state": {"method": "r²SCAN", "program": "our DFT code", "energy_above_hull_meV_per_atom": 4, "magnetic_order": "antiferromagnetic", "kind_of_order_is_decided_in_this_method": false}, "notes_on_the_results": {"notes": ["The remaining notes are on the crystal's structure and ground state.", "In its magnetic order, a distortion shifts atoms by up to 0.02 Å, which is averaged out in the structure that is given.", "Without a U, the gap in r²SCAN of a compound with moments on an open d shell can be several times too narrow."]}, "run_times": {"this_property": ["Our DFT code, r²SCAN single point with Bader charges, with its SCF unconverged (48 atoms, 48 k-points, spin-polarised): 35 min on 16 vCPUs (AMD EPYC).", "Our DFT code, r²SCAN single point with Bader charges (48 atoms, 48 k-points, spin-polarised): 26 min on 32 vCPUs (Intel Xeon).", "Together these used 24 vCPU-hours."]}}